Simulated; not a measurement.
{"formula": "Ba6Ge25", "space_group": "P4_132", "property": "the elastic constants, and the bulk, shear and Young's moduli, in a hybrid", "method": {"name": "small strains in a hybrid, starting from the crystal as relaxed in HSEsol", "program": "dft", "run_in": "HSEsol", "as_run": ["The DFT code strained the relaxed crystal in HSEsol. Its stresses are corrected for a coarse k-mesh by runs of r²SCAN. r²SCAN has next to no gap there, so that correction is rough. In our tests of HSE06 on six metals, a third fewer k-points along each axis of the coarse mesh moved the bulk modulus by up to 1% and the shear modulus by up to 17%."], "by_quantity": ["elastic constant C₁₁, elastic constant C₁₂, elastic constant C₁₃, elastic constant C₃₃, elastic constant C₄₄, elastic constant C₆₆, isotropic Poisson's ratio, isotropic shear modulus, isotropic Young's modulus: HSEsol; perhaps far from converged in the k-mesh"], "in_general": "The crystal is strained slightly along each independent direction, in the hybrid that relaxed it and its own magnetic order. Each cell's atoms are relaxed on a coarse k-mesh, and r²SCAN's change of stress on a fine one corrects for that, except in a magnetic or correlated insulator, or where a strain nearly closes r²SCAN's gap. The moduli are Hill's means at 0 K. The DFT code relaxes the crystal and each strained cell's atoms, and gives the stresses. Our own scripts combine them and fit the constants.", "caveats": ["A hybrid's shear constants of a metal may be far from converged on this k-mesh, and any instability may be the mesh's. In one test in PBE0, C₁₁ − C₁₂ ran from −29 to +86 GPa over five meshes.", "Those differ slightly, which adds to the error of any difference between the runs, and can by itself fail a check."]}, "caution": "Some of these results are doubtful; see the notes after them.", "values": {"bulk_modulus_in_GPa": 48, "shear_modulus_in_GPa": 31, "Young's_modulus_in_GPa": 76}, "structure": {"cell": {"a": 14.468}, "sites": [["Ba", "4a", 0.375, 0.375, 0.375], ["Ba", "8c", 0.0582, 0.0582, 0.0582], ["Ba", "12d", 0.125, 0.1902, 0.4402], ["Ge", "8c", 0.2164, 0.2164, 0.2164], ["Ge", "8c", 0.8257, 0.8257, 0.8257], ["Ge", "12d", 0.125, 0.8298, 0.0798], ["Ge", "24e", -0.0015, 0.2947, 0.0423], ["Ge", "24e", 0.0102, 0.3746, 0.316], ["Ge", "24e", 0.0837, 0.5843, 0.6472]], "relaxed_in": "HSEsol", "starting_structure": "a measured one from the Crystallography Open Database"}, "notes_on_the_results": {"notes": ["The DFT code strained the relaxed crystal in HSEsol. Its stresses are corrected for a coarse k-mesh by runs of r²SCAN. r²SCAN has next to no gap there, so that correction is rough. In our tests of HSE06 on six metals, a third fewer k-points along each axis of the coarse mesh moved the bulk modulus by up to 1% and the shear modulus by up to 17%.", "Elastic constants in GPa (atoms relaxed under strains of about 2%): C₁₁ = 90.1, C₁₂ = 26.6, C₄₄ = 30.2.", "A polycrystal, by Hill's mean: bulk modulus 47.8 GPa, shear modulus 30.8 GPa, Young's modulus 76.1 GPa, Poisson's ratio 0.23.", "A strain moves atoms by up to 0.11 Å, so a constant may depend on the strain's size.", "Held at HSEsol's lattice and not its own, and with its atoms relaxed, r²SCAN gives a bulk modulus of 53.0 GPa and a shear modulus of 29.9 GPa."]}, "run_times": {"this_calculation": ["r²SCAN relaxation in a fixed cell for the elastic constants (124 atoms, 4×4×4 k-mesh, 7 steps): 4.3 h on 16 vCPUs (Intel Xeon).", "r²SCAN relaxation in a fixed cell for the elastic constants, 2 runs (124 atoms, 4×4×4 k-mesh): 2.7 h (13 steps) and 3.7 h (10 steps) on 32 vCPUs.", "HSEsol relaxation in a fixed cell for the elastic constants, 2 runs (124 atoms, 4 k-points): 6.8 h (10 steps) and 7.0 h (9 steps) on 32 vCPUs (AMD EPYC).", "r²SCAN single point for the elastic constants, 2 runs (124 atoms, 4 k-points): 37 to 47 s each on 16 vCPUs (AMD EPYC).", "r²SCAN single point for the elastic constants, 2 runs (124 atoms, 4×4×4 k-mesh): 15 min each on 32 vCPUs (AMD EPYC).", "Together these used 732 vCPU-hours."]}}